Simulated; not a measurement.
{"formula": "LaCuOTe", "space_group": "P4/nmm", "property": "refractive index and optical absorption", "method": {"name": "r²SCAN by independent particles, moved to HSE06's gap, without excitons, local fields, phonons or spin–orbit coupling", "program": "dft", "known_error": "In our tests on 54 crystals with direct gaps over 1.2 eV, it missed the refractive index measured below the gap by 3% on average, while Abbe numbers were about a quarter too high, and absorption near the edge was often only half the measured."}, "notes": ["If p, d or f levels of Te form a band edge, spin–orbit coupling mixes them, which can brighten a weak or forbidden transition, though not one that parity forbids, and can shrink the spread between polarisations. r²SCAN misplaces the f levels of La, so the transitions from or to them are unreliable.", "The onsets share the error of HSE06's gap. In our tests on 80 compounds of Cu or Ag, HSE06 missed the measured gap by 0.35 eV on average, and was usually too narrow.", "The remaining notes are on the crystal's structure and ground state.", "r²SCAN puts Cu's and Ag's filled d levels too high, so such a compound's gap is typically 0.6 to 1.1 eV too narrow, and can close.", "With spin–orbit coupling a gap in r²SCAN is usually too narrow, so it needn't be nearer the real one than the gap without."], "caution": "Some of these results are doubtful; see the notes after them.", "values": {"refractive_index_at_long_wavelengths": 2.73, "electronic_permittivity": 7.45, "refractive_index_at_589_nm": 2.99, "refractive_index_at_589_nm_by_polarisation": {"across c": 3.03, "along c": 2.9}, "birefringence_at_long_wavelengths": 0.069, "birefringence_at_589_nm": 0.125, "abbe_number": null, "onset_of_direct_absorption_at_1_per_μm_eV": 2.4, "onset_above_band_gap_eV": 0.19, "onset_of_direct_absorption_at_10_per_μm_eV": 3.24, "direct_absorption_at_589_nm_per_μm": 0, "efficiency_of_an_ideal_solar_cell_0.5_μm_thick_by_direct_absorption_percent": 13.5}, "structure": {"origin_choice": 2, "cell": {"a": 4.178, "c": 9.378}, "sites": [["La", "2c", 0.25, 0.25, 0.3737], ["Cu", "2a", 0.75, 0.25, 0], ["O", "2b", 0.75, 0.25, 0.5], ["Te", "2c", 0.25, 0.25, 0.8266]], "relaxed_in": "r²SCAN", "starting_structure": "a calculated one from the Materials Project"}, "ground_state": {"method": "r²SCAN", "program": "dft", "energy_above_hull_meV_per_atom": 9, "magnetic_order": "none"}, "notes_on_the_results": {"notes": ["Every transition is moved up by 0.73 eV, which makes the least direct gap 2.21 eV, as in HSE06. That is also its band gap.", "The transition across r²SCAN's least direct gap, at Γ, is forbidden or nearly so: its Kane energy 2|p|²/m is under 0.01 eV. The first transition at that point whose mean Kane energy is 1 eV or more lies 0.67 eV higher.", "Some polarisation reaches 1 per μm at 2.37 eV, and at 3.10 eV all of them do, a spread of 0.73 eV. By axis, it is first reached at 2.37 eV across c and 3.10 eV along c.", "Up to 9 eV, the mean ε₂, smoothed, has peaks of 14 at 4.2 eV and 11 at 6.8 eV.", "The mean index rises by 0.2375 from 656 to 486 nm, for an Abbe number of 8.4, which doesn't count, since the crystal absorbs at or near those wavelengths.", "Sunlight (AM1.5G) offers 10.4 mA/cm² above the band gap of 2.21 eV, of which a film 500 nm thick on a mirror, with no reflection at its front, absorbs 7.7. With only the radiative loss of a perfect absorber with that gap, a film's efficiency would be 13.5%.", "Spin–orbit coupling, which is left out, narrows the least direct gap by 0.23 eV, and may move the onsets by as much. The absorption at 589 nm could then be much stronger."]}, "run_times": {"this_property": ["HSE06 single point with band energies (8 atoms, 147 k-points, bands at 2 k-points): 2.5 min on 16 vCPUs (Intel Xeon).", "r²SCAN single point with independent-particle optics, 2 runs (8 atoms, 100 k-points): 9 s (1 k-point for the optics, 36 empty bands) and 1.9 min (56 empty bands) on 4 vCPUs (AMD EPYC).", "Together these used 48 vCPU-minutes."]}}